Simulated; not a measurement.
{"formula": "Ca2PuRuO6", "space_group": "P2_1/c", "property": "magnetic ground state among collinear orders", "method": {"name": "r²SCAN+U (U = 1 eV on Pu)", "program": "dft", "known_error": "Our tests don't give its error for the magnetic order of a compound of Np or Pu, and it can choose the wrong order, or give one to a crystal that really has none."}, "notes": ["The moments are spins alone, and a site's is that within a sphere whose radius is about 0.4 of its atom's shortest bond. That holds only a third to three quarters of a 4d or 5d ion's spin.", "A label such as O1 counts that element's sites, in the structure's order.", "The values with spin–orbit coupling rest on a further run, with no atom moved and the spins started along c. All the others leave it out. A small change in an actinide's spin doesn't show that the coupling matters little.", "The moments on plutonium are the spins alone, without the orbital moment, which opposes the spin and is usually as large or larger. The real moments on plutonium, and their order, may be quite different, or they may vanish.", "The magnetic orders were compared without spin–orbit coupling, which is strong on Ru, and can change which is lowest."], "caution": "Some of these results are doubtful; see the notes after them.", "structure": {"cell": {"a": 5.556, "b": 5.783, "c": 9.727, "beta": 124.11}, "sites": [["Ca", "4e", 0.2654, 0.0572, 0.7483], ["Pu", "2a", 0, 0, 0], ["Ru", "2d", 0.5, 0, 0.5], ["O", "4e", 0.1515, 0.0465, 0.2623], ["O", "4e", 0.2636, 0.6912, 0.0569], ["O", "4e", 0.3843, 0.217, 0.0616]], "relaxed_in": "r²SCAN+U (U = 1 eV on Pu)", "starting_structure": "a calculated one from the Alexandria database"}, "values": {"magnetic_order": "ferrimagnetic", "kind_of_order_is_decided_in_this_method": true, "net_moment_μB_per_formula_unit": 2.0, "magnetisation_T": 0.18, "site_moments_μB": {"Pu": 3.49, "Ru": -1.13, "O1": -0.06, "O2": -0.07, "O3": -0.12}, "with_spin_orbit": {"sizes_of_spin_moments_μB": {"Pu": 3.31, "Ru": 1.11}, "net_spin_moment_μB_per_formula_unit": 1.86}, "without_it_on_the_same_k_points": {"sizes_of_spin_moments_μB": {"Pu": 3.49, "Ru": 1.13}, "net_spin_moment_μB_per_formula_unit": 2.0}, "list_of_orders": [{"order": "the ground state's order (spins opposed in all of the Pu–Ru pairs at 4.01 Å, all at 4.03 Å and none of the Pu–Pu pairs at 5.56 Å)", "energy_meV_per_magnetic_atom": 0}, {"order": "spins opposed in all of the Pu–Ru pairs at 4.01 Å, half at 4.03 Å and none of the Pu–Pu pairs at 5.56 Å", "energy_meV_per_magnetic_atom": 12.3}, {"order": "spins opposed in half of the Pu–Ru pairs at 4.01 Å, all at 4.03 Å and none of the Pu–Pu pairs at 5.56 Å", "energy_meV_per_magnetic_atom": 23}]}, "ground_state": {"method": "r²SCAN+U", "program": "dft", "energy_above_hull_meV_per_atom": 69}, "notes_on_the_results": {"notes": ["By their coarse meshes of k-points, the list's energies can be several meV off.", "Spins are opposed in all of the Pu–Ru pairs at 4.01 Å and in all at 4.03 Å. The pairs that O bridges at over 140° are Pu–O–Ru at 4.01 Å (144 to 146°) and 4.03 Å (143°), all opposed.", "This is the lowest state found from 19 collinear starts. The list's distances and energies, per Pu or Ru atom, are from rougher runs with fewer k-points, on the structure relaxed from parallel spins. Some spins of a parallel start turned over by themselves, so there is no relaxed parallel state to compare with. The list leaves out further states, from +23 up.", "The electrons with a U may settle in several states, and this is the lowest that a search found in this cell.", "The crystal has moments on Ru, which has no U, and in our tests on such compounds the gap in r²SCAN+U was typically a third of HSE06's."]}}